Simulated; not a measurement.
{"series": "Core levels of the products of the adsorption of NHx on amorphous Al₂O₃ with 7.2 OH per nm²", "what_changes": "the number of H", "about": "These values are gathered from the members' own records, and the series may have further members that aren't given here. A pair of members is compared in the methods that have both. The methods disagree on it if two put it in opposite orders, each by more than any stated margin, and it's otherwise too close to tell if one is within that margin. Signs are counted likewise. A percentage is null where the mean size is within the margin. Agreement between methods doesn't show that they're right.", "quantities": [{"quantity": "N 1s binding energy from the clean face's vacuum level, in eV", "methods_and_checks": ["Plane-wave PAW DFT in VASP 6.6.1, as the difference of total energies with and without a core hole, corrected on a surface for the hole's periodic images. Each functional takes the same structure, which r²SCAN+rVV10 in our DFT code relaxed, mostly from a learned potential's proposal. Each element's binding energies are tied to one measured line, so the functionals' agreement on their size shows little, and it's their changes between members that test them. The runs have a frozen core, and on our test molecules r²SCAN's 2p shifts of Al, Si, P and S were on average 6 to 7% larger than all-electron PySCF's, by up to 0.6 eV, and some metals' were off by as large a share or more. A small shift whose initial- and final-state parts nearly cancel can be off by a larger one. A member with unlike atoms of an element gives the sort that its note names. Unless the quantity names an element, that atom can be of another element from one member to the next, as the one that binds comes first. Outside metals each face has its own zero, its vacuum level, so a change of binding energy between faces includes that of their potentials, and spectra wouldn't show it as it stands. Members can differ in their site and coverage, and their own records have the known errors."], "members": [{"member": "N", "note": "1s of N in NH, bonded to H, and to O of the surface; its own record has a doubt; its sort is unchecked against measurements. Its energy was slow to settle, probably as electrons drifted into a level that the hole pulls down, so every functional's value may include some or all of that transfer.", "HSE06": 405.44, "PBEsol": 405.15}, {"member": "NH", "note": "1s of N in NH2, bonded to 2 H, and to O of the surface", "r²SCAN": 405.97, "HSE06": 406.01, "PBEsol": 405.99}]}, {"quantity": "shift from the substrate's own line, of a surface atom that the species has changed, in eV", "methods_and_checks": ["Plane-wave PAW DFT in VASP 6.6.1, as the difference of total energies with and without a core hole, corrected on a surface for the hole's periodic images. Each functional takes the same structure, which r²SCAN+rVV10 in our DFT code relaxed, mostly from a learned potential's proposal. Each element's binding energies are tied to one measured line, so the functionals' agreement on their size shows little, and it's their changes between members that test them. The runs have a frozen core, and on our test molecules r²SCAN's 2p shifts of Al, Si, P and S were on average 6 to 7% larger than all-electron PySCF's, by up to 0.6 eV, and some metals' were off by as large a share or more. A small shift whose initial- and final-state parts nearly cancel can be off by a larger one. A member with unlike atoms of an element gives the sort that its note names. Unless the quantity names an element, that atom can be of another element from one member to the next, as the one that binds comes first. Outside metals each face has its own zero, its vacuum level, so a change of binding energy between faces includes that of their potentials, and spectra wouldn't show it as it stands. Members can differ in their site and coverage, and their own records have the known errors."], "members": [{"member": "N", "note": "1s of surface O bonded to Al, and to N of the species; its sort is unchecked against measurements", "r²SCAN": 1.66, "HSE06": 1.71, "PBEsol": 1.84}, {"member": "NH", "note": "1s of surface O bonded to Al, and to N of the species", "r²SCAN": 0.85, "HSE06": 0.89, "PBEsol": 0.96}], "agreement": {"margin": 0.1, "all methods": {"on_each_member's_sign": {"agree": 2, "disagree": 0}, "on_each_pair's_order": {"agree": 1, "disagree": 0}}, "HSE06 against r²SCAN": {"on_each_member's_sign": {"agree": 2, "disagree": 0}, "on_each_pair's_order": {"agree": 1, "disagree": 0}, "mean_difference": 0.045, "mean_absolute_difference_as_percent_of_the_mean_size": 3.6, "mean_absolute_difference_in_changes_between_members_as_percent_of_their_mean_size": 1.2}, "PBEsol against r²SCAN": {"on_each_member's_sign": {"agree": 2, "disagree": 0}, "on_each_pair's_order": {"agree": 1, "disagree": 0}, "mean_difference": 0.145, "mean_absolute_difference_as_percent_of_the_mean_size": 11.6, "mean_absolute_difference_in_changes_between_members_as_percent_of_their_mean_size": 8.6}}}]}